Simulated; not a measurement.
{"formula": "BaCaAg4", "space_group": "P6/mmm", "property": "plasma frequency and Fermi velocity", "method": {"name": "r²SCAN", "program": "The DFT code and BoltzTraP2 26.3.1", "known_error": "In our tests on 28 metals, its plasma frequencies missed the measured ones by 13% in the median and were mostly too high, most of all in the magnets Fe and FeSn, at 1.7 and 2.6 times the measured."}, "notes": ["BoltzTraP2 interpolated the bands from 120 irreducible k-points. The sums over the Fermi surface are at 300 K, without spin–orbit coupling. The plasma frequency is Drude's, unscreened. All electrons are taken to have one mean free path λ, which isn't calculated. Correlations that make electrons heavier are left out."], "values": {"plasma_frequency_eV": 3.97, "rms_fermi_velocity_1e5_m_per_s": 7.34, "resistivity_times_mean_free_path_1e-16_ohm_m2": 24.2, "lowest_plasma_frequency_eV": 2.93, "highest_plasma_frequency_eV": 4.4, "resistivity_times_mean_free_path_along_best_axis_1e-16_ohm_m2": 20.0, "resistivity_times_mean_free_path_along_worst_axis_1e-16_ohm_m2": 41.8}, "structure": {"cell": {"a": 4.808, "c": 7.921}, "sites": [["Ba", "1a", 0, 0, 0], ["Ca", "1b", 0, 0, 0.5], ["Ag", "4h", "1/3", "2/3", 0.3006]], "relaxed_in": "r²SCAN", "starting_structure": "a calculated one from the Alexandria database"}, "ground_state": {"method": "r²SCAN", "program": "dft", "energy_above_hull_meV_per_atom": 0, "magnetic_order": "none"}, "notes_on_the_results": {"notes": ["The plasma frequency is 4.40 eV in the ab plane and 2.93 along c, with a root mean square of 3.97. On their own k-mesh, these sums have 0.30 states per eV and atom at the Fermi level.", "The resistivity times λ is 20.0 × 10⁻¹⁶ Ω m² in the ab plane and 41.8 along c, with a harmonic mean of 24.2."]}, "run_times": {"this_property": ["r²SCAN single point with band energies, 2 runs (6 atoms, 320 k-points): 13 s (bands at 120 k-points) and 14 s (bands at 56 k-points) on 4 vCPUs (AMD EPYC).", "r²SCAN single point with band energies (6 atoms, 320 k-points, bands at 320 k-points): 10 s on 16 vCPUs (AMD EPYC).", "BoltzTraP2, band interpolation and Boltzmann transport, 2 runs (6 atoms, 4 bands): 8 s (120 irreducible k-points) and 9 s (56 irreducible k-points) on 4 vCPUs (Intel Xeon).", "Together these used 5.6 vCPU-minutes."]}}